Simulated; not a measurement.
{"formula": "ZrAgIn", "space_group": "P6_3/mmc", "property": "optical response and colour of a metal", "method": {"name": "r²SCAN", "program": "dft", "known_error": "In our tests on 21 metals, its reflectance near 633 nm missed the measured one by 4 percentage points in the median, but by 19 to 28 in copper, TiN and AuAl₂, and in an earlier test by 38 in VN."}, "notes": ["The spectrum is that of independent particles, without local fields or spin–orbit coupling. The free electrons' damping isn't calculated, but taken as 0.1 eV. The transitions between bands are smeared by 0.1 eV, and their lifetimes, which would smooth peaks and dips, are left out.", "A reflectance is a flat surface's at normal incidence, and the colour is that of its mirror reflection in daylight. They and ε are means over polarisations. The film is free-standing and has that mean ε, and the sunlight is AM1.5G. The sphere is far smaller than the wavelength, and a value for a range is a mean over photon energy.", "r²SCAN puts the filled d bands of Ag too high, so any transitions from them begin too low, in a true metal by some tenths of an eV.", "The lowest plasmon is taken as the first energy at which ε₁ rises through zero with an ε₂ under 2, or under 5 if that zero is sharp. The strongest peak of energy loss can lie far higher. Over 8 eV ε₁ often grazes zero, so the plasmon can be many eV wide, and another zero could have counted. Its energy hasn't been tested against measurement."], "structure": {"cell": {"a": 4.763, "c": 6.238}, "sites": [["Zr", "2a", 0, 0, 0], ["Ag", "2c", "1/3", "2/3", 0.25], ["In", "2d", "1/3", "2/3", 0.75]], "relaxed_in": "r²SCAN", "starting_structure": "a calculated one from the Alexandria database"}, "values": {"unscreened_plasma_energy_of_free_electrons_eV": 4.47, "least_unscreened_plasma_energy_over_polarisations_eV": 2.76, "polarisation_of_plasmon_and_onset": "along c", "lowest_plasmon_eV": 13.22, "interband_onset_eV": null, "reflectance_percent": {"450 nm": 47, "550 nm": 49, "633 nm": 56, "650 nm": 57}, "permittivity_at_633_nm": {"ε1": -2.4, "ε2": 16}, "interband_ε2": {"0.5 eV": 12, "0.75 eV": 23, "1 eV": 21, "1.25 eV": 21, "1.5 eV": 27, "2 eV": 15, "3 eV": 11, "5 eV": 13}, "plasmonic_quality_−ε1/ε2_at_633_nm": 0.15, "colour_CIELAB": {"L*": 76, "a*": 3, "b*": 3, "C*": 5}, "sunlight_absorbed_by_an_opaque_piece_percent": 45, "daylight_through_a_10_nm_film_percent": 31, "width_of_hyperbolic_range_eV": 0.0, "absorption_of_a_small_sphere_in_water_um2_per_um3": {"400 to 700 nm": 17, "700 to 1350 nm": 4.3}, "mean_interband_ε2_from_800_to_2500_nm": 21}, "ground_state": {"method": "r²SCAN", "program": "dft", "energy_above_hull_meV_per_atom": 50, "magnetic_order": "none"}, "notes_on_the_results": {"notes": ["The free electrons' plasma energy is 4.47 eV (2.8 across c and 6.7 along c). The plasmon is given for light polarised along c, where the crystal conducts best. That polarisation's ε₁ first rises through zero at 3.49 eV, but with an ε₂ of 6.3 that is too damped to count as a plasmon. The lowest zero that is sharp, or has little loss, is the plasmon at 13.22 eV.", "Up to 8 eV, the mean ε₂ of the transitions between bands has local peaks of 27 at 1.5 eV, 15 at 4.0 eV and 13 at 5.1 eV. For light polarised along c, the ε₂ of the transitions between bands is already over 1 at 0.3 eV, the lowest energy that is looked at, so no onset is given. A clear window, in which it stays under 1 just above the plasmon, is looked for only where the plasmon lies under 5 eV.", "At 633 nm, by axis, ε is 1.9 + 18i across c and −11 + 13i along c. Depending on the polarisation, it reflects 50% across c and 68% along c, a contrast of 18 points.", "The absorption of a small sphere of it in water has no strong, clear peak between 0.5 and 5 eV, but rises to 42 μm² per μm³ by 5 eV. The sphere's plasmon needs ε₁ near −3.5 and a small ε₂.", "From 0.49 eV to 3.49 eV, ε₁ is negative for one polarisation and positive for another, and that is the widest of several such stretches. But to count as hyperbolic it has to be larger in size than ε₂ in both, and no such range is 0.05 eV wide. Within that stretch it comes nearest at 0.64 eV, where ε is 17 + 22i across c and −78 + 30i along c.", "The remaining notes are on the crystal's structure and ground state.", "Another structure of this formula, one from Alexandria in space group Cmcm, lies 11 meV per atom below the crystal."]}, "run_times": {"this_property": ["r²SCAN single point with independent-particle optics (6 atoms, 567 k-points, 91 bands, k·p interpolation between the k-points): 60 s on 4 vCPUs (Intel Xeon)."]}}